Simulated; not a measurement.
{"material": "amorphous Tm₀.₇Sr₀.₃O₁.₃₅ on GaN", "family": "amorphous insulators on GaN and silicon carbide", "design": {"channel": "GaN", "host": "Tm", "guest": "Sr", "share": 0.3, "nitrogen": 0}, "what": "one periodic stack of amorphous Tm₀.₇Sr₀.₃O₁.₃₅ and GaN(0001), with two interfaces", "formula": "Ga120Sr13Tm30H18N120O67", "method": "Quenched from the melt with the learned potential PET-MAD, and partly relaxed in r²SCAN (our DFT code) with the channel's inner planes held. The barriers use this stack's line-up, HSE06 edges for the channel, and dielectric-dependent PBE0 edges for the vibrating glass. The channel is two mirrored halves, whose backs are capped with hydrogen and face each other across a gap.", "check_against_measurements": {"summary": "Barriers for holes were compared with 18 photoemission values from three groups, mostly of simple oxides on GaN. A change of insulator within one group's values was 0.63 eV off, against 1.03 eV for predicting no change, but among the metal oxides alone it was hardly better than predicting no change. Barriers for electrons failed the same check (1.6 eV off, no better than no change), and oxynitrides, the interface's own dipole and the other properties are unchecked.", "properties": {"barrier for holes": {"bar": "missed, with an error in a change of 0.63 eV, where 0.5 was allowed and predicting no change gives 1.03", "least_change_taken_as_resolved": "0.65 eV"}}, "failed": {"barrier for electrons": "an error in a change of 1.63 eV, against a bar of 0.50 and 1.60 for predicting no change"}}, "caveats": ["The learned potential treated Tm as Lu. DFT has Tm with its 4f shell in the core, so the edges leave out any 4f levels.", "The hybrid's gaps of these glasses can miss those of real films by about 2 eV either way. Silica's is 9.9 eV against a measured 8.9 (Afanas'ev and Stesmans, 2000), and MgO's barriers on GaN are 2.3 eV for holes and 0.1 for electrons, against a measured 1.2 and 2.8 (Supardan and colleagues, 2019)."], "caution": "Some of these results are doubtful; see the notes after them.", "quench_ps": 13.8, "barriers_ev": {"electrons": 1.295, "holes": 0.842}, "r2scan_gap_at_one_k_point_ev": 2.235, "largest_force_left_ev_angstrom": 0.509, "structure_from_learned_potential": {"lattice_angstrom": [[9.567, 5.524, 0.0], [-9.567, 5.524, 0.0], [0.0, 0.0, 47.982]], "sites_fractional": [["Ga", 0.0009, 0.5009, 0.5758], ["Ga", 0.1706, 0.8358, 0.5836], ["Ga", 0.0043, 0.996, 0.5877], ["Ga", 0.1624, 0.3308, 0.5867], ["Ga", 0.3361, 0.6643, 0.5849], ["Ga", 0.333, 0.1674, 0.5837], ["Ga", 0.4997, 0.4991, 0.5839], ["Ga", 0.6681, 0.8357, 0.5872], ["Ga", 0.5005, 0.0007, 0.583], ["Ga", 0.6676, 0.3292, 0.5859], ["Ga", 0.8303, 0.6656, 0.5829], ["Ga", 0.832, 0.1649, 0.587], ["N", 0.1701, 0.667, 0.5706], ["N", 0.334, 0.0011, 0.5702], ["N", 0.163, 0.1663, 0.572], ["N", 0.3302, 0.4955, 0.5717], ["N", 0.501, 0.8318, 0.5715], ["N", 0.505, 0.3349, 0.5712], ["N", 0.6646, 0.6682, 0.5711], ["N", 0.8377, 0.0014, 0.5734], ["N", 0.6696, 0.1663, 0.5712], ["N", 0.8314, 0.4972, 0.5708], ["N", 0.001, 0.831, 0.5711], ["N", 0.997, 0.3308, 0.5713], ["Ga", 0.1696, 0.6691, 0.5294], ["Ga", 0.3339, 0.0008, 0.5301], ["Ga", 0.1654, 0.1661, 0.5313], ["Ga", 0.3326, 0.4989, 0.5309], ["Ga", 0.5011, 0.8331, 0.5309], ["Ga", 0.5008, 0.3336, 0.5307], ["Ga", 0.6656, 0.6675, 0.5307], ["Ga", 0.8341, 0.9998, 0.532], ["Ga", 0.6677, 0.167, 0.5308], ["Ga", 0.8305, 0.4992, 0.5295], ["Ga", 0.0003, 0.8341, 0.5307], ["Ga", 0.9995, 0.33, 0.53], ["N", 0.0, 0.5, 0.5173], ["N", 0.1667, 0.8333, 0.5173], ["N", 0.0, 0.0, 0.5173], ["N", 0.1667, 0.3333, 0.5173], ["N", 0.3333, 0.6667, 0.5173], ["N", 0.3333, 0.1667, 0.5173], ["N", 0.5, 0.5, 0.5173], ["N", 0.6667, 0.8333, 0.5173], ["N", 0.5, 0.0, 0.5173], ["N", 0.6667, 0.3333, 0.5173], ["N", 0.8333, 0.6667, 0.5173], ["N", 0.8333, 0.1667, 0.5173], ["Ga", 0.0, 0.5, 0.4765], ["Ga", 0.1667, 0.8333, 0.4765], ["Ga", 0.0, 0.0, 0.4765], ["Ga", 0.1667, 0.3333, 0.4765], ["Ga", 0.3333, 0.6667, 0.4765], ["Ga", 0.3333, 0.1667, 0.4765], ["Ga", 0.5, 0.5, 0.4765], ["Ga", 0.6667, 0.8333, 0.4765], ["Ga", 0.5, 0.0, 0.4765], ["Ga", 0.6667, 0.3333, 0.4765], ["Ga", 0.8333, 0.6667, 0.4765], ["Ga", 0.8333, 0.1667, 0.4765], ["N", 0.1667, 0.6667, 0.4632], ["N", 0.3333, 1.0, 0.4632], ["N", 0.1667, 0.1667, 0.4632], ["N", 0.3333, 0.5, 0.4632], ["N", 0.5, 0.8333, 0.4632], ["N", 0.5, 0.3333, 0.4632], ["N", 0.6667, 0.6667, 0.4632], ["N", 0.8333, 1.0, 0.4632], ["N", 0.6667, 0.1667, 0.4632], ["N", 0.8333, 0.5, 0.4632], ["N", 0.0, 0.8333, 0.4632], ["N", 1.0, 0.3333, 0.4632], ["Ga", 0.1667, 0.6667, 0.4224], ["Ga", 0.3333, 1.0, 0.4224], ["Ga", 0.1667, 0.1667, 0.4224], ["Ga", 0.3333, 0.5, 0.4224], ["Ga", 0.5, 0.8333, 0.4224], ["Ga", 0.5, 0.3333, 0.4224], ["Ga", 0.6667, 0.6667, 0.4224], ["Ga", 0.8333, 1.0, 0.4224], ["Ga", 0.6667, 0.1667, 0.4224], ["Ga", 0.8333, 0.5, 0.4224], ["Ga", 0.0, 0.8333, 0.4224], ["Ga", 1.0, 0.3333, 0.4224], ["N", 0.0, 0.5, 0.409], ["N", 0.1667, 0.8333, 0.409], ["N", 0.0, 0.0, 0.409], ["N", 0.1667, 0.3333, 0.409], ["N", 0.3333, 0.6667, 0.409], ["N", 0.3333, 0.1667, 0.409], ["N", 0.5, 0.5, 0.409], ["N", 0.6667, 0.8333, 0.409], ["N", 0.5, 0.0, 0.409], ["N", 0.6667, 0.3333, 0.409], ["N", 0.8333, 0.6667, 0.409], ["N", 0.8333, 0.1667, 0.409], ["Ga", 0.0, 0.5, 0.3682], ["Ga", 0.1667, 0.8333, 0.3682], ["Ga", 0.0, 0.0, 0.3682], ["Ga", 0.1667, 0.3333, 0.3682], ["Ga", 0.3333, 0.6667, 0.3682], ["Ga", 0.3333, 0.1667, 0.3682], ["Ga", 0.5, 0.5, 0.3682], ["Ga", 0.6667, 0.8333, 0.3682], ["Ga", 0.5, 0.0, 0.3682], ["Ga", 0.6667, 0.3333, 0.3682], ["Ga", 0.8333, 0.6667, 0.3682], ["Ga", 0.8333, 0.1667, 0.3682], ["N", 0.1667, 0.6667, 0.3549], ["N", 0.3333, 1.0, 0.3549], ["N", 0.1667, 0.1667, 0.3549], ["N", 0.3333, 0.5, 0.3549], ["N", 0.5, 0.8333, 0.3549], ["N", 0.5, 0.3333, 0.3549], ["N", 0.6667, 0.6667, 0.3549], ["N", 0.8333, 1.0, 0.3549], ["N", 0.6667, 0.1667, 0.3549], ["N", 0.8333, 0.5, 0.3549], ["N", 0.0, 0.8333, 0.3549], ["N", 1.0, 0.3333, 0.3549], ["H", 0.3333, 1.0, 0.3336], ["H", 0.1667, 0.1667, 0.3336], ["H", 0.3333, 0.5, 0.3336], ["H", 0.5, 0.8333, 0.3336], ["H", 0.6667, 0.6667, 0.3336], ["H", 0.6667, 0.1667, 0.3336], ["H", 0.8333, 0.5, 0.3336], ["H", 0.0, 0.8333, 0.3336], ["H", 1.0, 0.3333, 0.3336], ["Ga", 0.9994, 0.4977, 0.0093], ["Ga", 0.1721, 0.8352, 0.9967], ["Ga", 0.0021, 0.9975, 0.0096], ["Ga", 0.1711, 0.3357, 0.001], ["Ga", 0.341, 0.6692, 0.999], ["Ga", 0.3289, 0.1644, 0.9959], ["Ga", 0.505, 0.4988, 0.9985], ["Ga", 0.6729, 0.8314, 0.9972], ["Ga", 0.5041, 0.0018, 0.9991], ["Ga", 0.6611, 0.3265, 0.0005], ["Ga", 0.8391, 0.6644, 0.999], ["Ga", 0.838, 0.1674, 0.9993], ["N", 0.1699, 0.6664, 0.0126], ["N", 0.3354, 0.0008, 0.012], ["N", 0.1679, 0.1669, 0.0144], ["N", 0.3395, 0.5026, 0.0133], ["N", 0.5062, 0.8351, 0.0126], ["N", 0.4945, 0.3281, 0.0128], ["N", 0.6728, 0.6661, 0.0125], ["N", 0.8348, 0.9997, 0.0137], ["N", 0.6711, 0.1653, 0.0135], ["N", 0.8302, 0.4947, 0.0147], ["N", 0.0047, 0.8306, 0.0133], ["N", 0.0027, 0.332, 0.0147], ["Ga", 0.1703, 0.6696, 0.0544], ["Ga", 0.3342, 0.0012, 0.0528], ["Ga", 0.1701, 0.169, 0.0551], ["Ga", 0.3354, 0.5014, 0.0537], ["Ga", 0.5013, 0.8342, 0.0533], ["Ga", 0.4983, 0.3325, 0.0534], ["Ga", 0.6668, 0.6667, 0.0532], ["Ga", 0.8305, 0.9994, 0.0548], ["Ga", 0.6667, 0.1663, 0.0539], ["Ga", 0.8302, 0.499, 0.0553], ["Ga", 0.0007, 0.83, 0.0548], ["Ga", 0.0001, 0.3307, 0.0554], ["N", 0.0, 0.5, 0.0675], ["N", 0.1667, 0.8333, 0.0675], ["N", 0.0, 0.0, 0.0675], ["N", 0.1667, 0.3333, 0.0675], ["N", 0.3333, 0.6667, 0.0675], ["N", 0.3333, 0.1667, 0.0675], ["N", 0.5, 0.5, 0.0675], ["N", 0.6667, 0.8333, 0.0675], ["N", 0.5, 0.0, 0.0675], ["N", 0.6667, 0.3333, 0.0675], ["N", 0.8333, 0.6667, 0.0675], ["N", 0.8333, 0.1667, 0.0675], ["Ga", 0.0, 0.5, 0.1083], ["Ga", 0.1667, 0.8333, 0.1083], ["Ga", 0.0, 0.0, 0.1083], ["Ga", 0.1667, 0.3333, 0.1083], ["Ga", 0.3333, 0.6667, 0.1083], ["Ga", 0.3333, 0.1667, 0.1083], ["Ga", 0.5, 0.5, 0.1083], ["Ga", 0.6667, 0.8333, 0.1083], ["Ga", 0.5, 0.0, 0.1083], ["Ga", 0.6667, 0.3333, 0.1083], ["Ga", 0.8333, 0.6667, 0.1083], ["Ga", 0.8333, 0.1667, 0.1083], ["N", 0.1667, 0.6667, 0.1216], ["N", 0.3333, 1.0, 0.1216], ["N", 0.1667, 0.1667, 0.1216], ["N", 0.3333, 0.5, 0.1216], ["N", 0.5, 0.8333, 0.1216], ["N", 0.5, 0.3333, 0.1216], ["N", 0.6667, 0.6667, 0.1216], ["N", 0.8333, 1.0, 0.1216], ["N", 0.6667, 0.1667, 0.1216], ["N", 0.8333, 0.5, 0.1216], ["N", 0.0, 0.8333, 0.1216], ["N", 1.0, 0.3333, 0.1216], ["Ga", 0.1667, 0.6667, 0.1624], ["Ga", 0.3333, 1.0, 0.1624], ["Ga", 0.1667, 0.1667, 0.1624], ["Ga", 0.3333, 0.5, 0.1624], ["Ga", 0.5, 0.8333, 0.1624], ["Ga", 0.5, 0.3333, 0.1624], ["Ga", 0.6667, 0.6667, 0.1624], ["Ga", 0.8333, 1.0, 0.1624], ["Ga", 0.6667, 0.1667, 0.1624], ["Ga", 0.8333, 0.5, 0.1624], ["Ga", 0.0, 0.8333, 0.1624], ["Ga", 1.0, 0.3333, 0.1624], ["N", 0.0, 0.5, 0.1757], ["N", 0.1667, 0.8333, 0.1757], ["N", 0.0, 0.0, 0.1757], ["N", 0.1667, 0.3333, 0.1757], ["N", 0.3333, 0.6667, 0.1757], ["N", 0.3333, 0.1667, 0.1757], ["N", 0.5, 0.5, 0.1757], ["N", 0.6667, 0.8333, 0.1757], ["N", 0.5, 0.0, 0.1757], ["N", 0.6667, 0.3333, 0.1757], ["N", 0.8333, 0.6667, 0.1757], ["N", 0.8333, 0.1667, 0.1757], ["Ga", 0.0, 0.5, 0.2165], ["Ga", 0.1667, 0.8333, 0.2165], ["Ga", 0.0, 0.0, 0.2165], ["Ga", 0.1667, 0.3333, 0.2165], ["Ga", 0.3333, 0.6667, 0.2165], ["Ga", 0.3333, 0.1667, 0.2165], ["Ga", 0.5, 0.5, 0.2165], ["Ga", 0.6667, 0.8333, 0.2165], ["Ga", 0.5, 0.0, 0.2165], ["Ga", 0.6667, 0.3333, 0.2165], ["Ga", 0.8333, 0.6667, 0.2165], ["Ga", 0.8333, 0.1667, 0.2165], ["N", 0.1667, 0.6667, 0.2299], ["N", 0.3333, 1.0, 0.2299], ["N", 0.1667, 0.1667, 0.2299], ["N", 0.3333, 0.5, 0.2299], ["N", 0.5, 0.8333, 0.2299], ["N", 0.5, 0.3333, 0.2299], ["N", 0.6667, 0.6667, 0.2299], ["N", 0.8333, 1.0, 0.2299], ["N", 0.6667, 0.1667, 0.2299], ["N", 0.8333, 0.5, 0.2299], ["N", 0.0, 0.8333, 0.2299], ["N", 1.0, 0.3333, 0.2299], ["H", 0.3333, 1.0, 0.2511], ["H", 0.1667, 0.1667, 0.2511], ["H", 0.3333, 0.5, 0.2511], ["H", 0.5, 0.8333, 0.2511], ["H", 0.6667, 0.6667, 0.2511], ["H", 0.6667, 0.1667, 0.2511], ["H", 0.8333, 0.5, 0.2511], ["H", 0.0, 0.8333, 0.2511], ["H", 1.0, 0.3333, 0.2511], ["O", 0.3598, 0.2685, 0.7918], ["O", 0.5713, 0.7857, 0.8577], ["Tm", 0.5018, 0.3265, 0.6449], ["O", 0.4188, 0.5162, 0.8983], ["Tm", 0.3173, 0.4876, 0.6484], ["O", 0.4373, 0.0672, 0.7437], ["O", 0.5167, 0.4999, 0.9601], ["O", 0.8654, 0.6889, 0.8485], ["O", 0.9423, 0.8983, 0.7617], ["O", 0.51, 0.1081, 0.803], ["Tm", 0.4114, 0.9935, 0.7035], ["Tm", 0.7891, 0.4655, 0.693], ["O", 0.3552, 0.7657, 0.7243], ["O", 0.2325, 0.2176, 0.8408], ["Tm", 0.7153, 0.89, 0.8245], ["Tm", 0.7391, 0.5269, 0.8177], ["O", 0.1009, 0.0861, 0.8963], ["Tm", 0.865, 0.5273, 0.8783], ["O", 0.4951, 0.4996, 0.6229], ["Tm", 0.9343, 0.8637, 0.7141], ["O", 0.948, 0.622, 0.795], ["O", 0.7281, 0.7079, 0.8003], ["Sr", 0.2136, 0.0793, 0.6608], ["O", 0.2923, 0.5419, 0.7926], ["O", 0.1578, 0.4887, 0.6748], ["O", 0.018, 0.9702, 0.6254], ["Sr", 0.87, 0.0102, 0.6542], ["O", 0.4803, 0.1586, 0.6733], ["O", 0.6478, 0.0445, 0.9093], ["Sr", 0.0395, 0.1107, 0.9431], ["O", 0.1801, 0.921, 0.8162], ["Sr", 0.3362, 0.2606, 0.8855], ["Tm", 0.3478, 0.1146, 0.8254], ["O", 0.0841, 0.6535, 0.8831], ["Sr", 0.4152, 0.8989, 0.7772], ["O", 0.6476, 0.3164, 0.9626], ["O", 0.6294, 0.3971, 0.7284], ["Tm", 0.9685, 0.8198, 0.8018], ["Tm", 0.5377, 0.8591, 0.9384], ["O", 0.8568, 0.7879, 0.6722], ["Tm", 0.6967, 0.5061, 0.9403], ["O", 0.1838, 0.8274, 0.6217], ["Tm", 0.9936, 0.7599, 0.6445], ["Tm", 0.485, 0.4558, 0.7081], ["O", 0.8685, 0.6378, 0.9629], ["Tm", 0.9801, 0.3977, 0.6466], ["O", 0.9366, 0.2754, 0.7978], ["O", 0.5025, 0.0003, 0.621], ["O", 0.1349, 0.3505, 0.6242], ["Sr", 0.0634, 0.1502, 0.7864], ["O", 0.2264, 0.8545, 0.6799], ["O", 0.5263, 0.6377, 0.7374], ["O", 0.7299, 0.588, 0.8996], ["Tm", 0.51, 0.2581, 0.765], ["Sr", 0.0581, 0.5943, 0.9383], ["Sr", 0.075, 0.5108, 0.8167], ["O", 0.6394, 0.4896, 0.6735], ["O", 0.1732, 0.3338, 0.9637], ["Tm", 0.3538, 0.8367, 0.6439], ["O", 0.3609, 0.6759, 0.9606], ["O", 0.8363, 0.1841, 0.6258], ["O", 0.3969, 0.8031, 0.902], ["Tm", 0.7281, 0.213, 0.9379], ["O", 0.8266, 0.2928, 0.6785], ["O", 0.2759, 0.1381, 0.9594], ["Tm", 0.307, 0.5515, 0.7498], ["O", 0.9719, 0.5735, 0.6629], ["Tm", 0.7043, 0.79, 0.7619], ["O", 0.8099, 0.3983, 0.842], ["Tm", 0.6682, 0.6666, 0.6471], ["O", 0.2017, 0.4515, 0.8495], ["O", 0.537, 0.4689, 0.8417], ["O", 0.6352, 0.9025, 0.7848], ["Tm", 0.5359, 0.9665, 0.873], ["Sr", 0.8916, 0.4766, 0.7564], ["Tm", 0.3317, 0.4919, 0.9408], ["O", 0.6711, 0.3174, 0.6245], ["O", 0.6969, 0.3656, 0.7874], ["Sr", 0.3286, 0.9961, 0.9321], ["O", 0.8177, 0.6459, 0.6206], ["Sr", 0.1028, 0.2908, 0.7061], ["O", 0.6966, 0.8477, 0.9598], ["Tm", 0.2567, 0.5966, 0.8836], ["O", 0.5223, 0.015, 0.9606], ["O", 0.2995, 0.3711, 0.7342], ["Tm", 0.6481, 0.1429, 0.6507], ["Tm", 0.1333, 0.6411, 0.7014], ["O", 0.6803, 0.8392, 0.6253], ["O", 0.8651, 0.1835, 0.9618], ["O", 0.7193, 0.0687, 0.8441], ["Tm", 0.3451, 0.4204, 0.8212], ["O", 0.0443, 0.0566, 0.695], ["O", 0.7527, 0.8788, 0.7195], ["Tm", 0.7362, 0.222, 0.8145], ["O", 0.1606, 0.4724, 0.9163], ["O", 0.3373, 0.1832, 0.6206], ["Sr", 0.0871, 0.8833, 0.8672], ["O", 0.3911, 0.0642, 0.8685], ["Tm", 0.5992, 0.6206, 0.8734], ["Sr", 0.009, 0.1833, 0.8592], ["O", 0.3374, 0.3335, 0.6739], ["O", 0.1023, 0.4914, 0.734], ["O", 0.5402, 0.9429, 0.6776], ["O", 0.9377, 0.9856, 0.8244], ["O", 0.4951, 0.6306, 0.6769], ["O", 0.1753, 0.819, 0.9596], ["Tm", 0.547, 0.7893, 0.7048], ["O", 0.9475, 0.6448, 0.7172], ["O", 0.3317, 0.6613, 0.6234], ["O", 0.8215, 0.4108, 0.9172]]}, "structure_after_r2scan": {"lattice_angstrom": [[9.567, 5.524, 0.0], [-9.567, 5.524, 0.0], [0.0, 0.0, 47.982]], "sites_fractional": [["Ga", 0.0009, 0.5028, 0.5753], ["Ga", 0.1684, 0.8368, 0.5834], ["Ga", 0.0039, 0.9986, 0.5874], ["Ga", 0.1607, 0.3332, 0.5867], ["Ga", 0.3358, 0.6675, 0.5846], ["Ga", 0.3319, 0.1699, 0.5839], ["Ga", 0.4985, 0.5018, 0.5841], ["Ga", 0.6674, 0.8389, 0.5868], ["Ga", 0.4988, 0.0024, 0.5832], ["Ga", 0.666, 0.3312, 0.586], ["Ga", 0.8291, 0.6676, 0.5835], ["Ga", 0.8306, 0.1679, 0.5868], ["N", 0.1698, 0.6691, 0.5703], ["N", 0.3325, 0.0031, 0.5703], ["N", 0.1626, 0.1691, 0.5719], ["N", 0.329, 0.4977, 0.5717], ["N", 0.5005, 0.8348, 0.5713], ["N", 0.504, 0.3375, 0.5712], ["N", 0.6638, 0.6704, 0.5712], ["N", 0.8374, 0.0043, 0.5731], ["N", 0.6677, 0.1681, 0.5712], ["N", 0.8308, 0.4994, 0.5711], ["N", 0.9993, 0.8325, 0.571], ["N", 0.9959, 0.3323, 0.5709], ["Ga", 0.1699, 0.6695, 0.5295], ["Ga", 0.3338, 0.0011, 0.5303], ["Ga", 0.1654, 0.1665, 0.5314], ["Ga", 0.3325, 0.4991, 0.5311], ["Ga", 0.5012, 0.8337, 0.5309], ["Ga", 0.5006, 0.3339, 0.5309], ["Ga", 0.6655, 0.6677, 0.5309], ["Ga", 0.8342, 0.0003, 0.5321], ["Ga", 0.6673, 0.1671, 0.5309], ["Ga", 0.83, 0.4995, 0.5298], ["Ga", 1.0, 0.8342, 0.5308], ["Ga", 0.9995, 0.3299, 0.53], ["N", 0.0, 0.5, 0.5173], ["N", 0.1667, 0.8333, 0.5173], ["N", 0.0, 0.0, 0.5173], ["N", 0.1667, 0.3333, 0.5173], ["N", 0.3333, 0.6667, 0.5173], ["N", 0.3333, 0.1667, 0.5173], ["N", 0.5, 0.5, 0.5173], ["N", 0.6667, 0.8333, 0.5173], ["N", 0.5, 0.0, 0.5173], ["N", 0.6667, 0.3333, 0.5173], ["N", 0.8333, 0.6667, 0.5173], ["N", 0.8333, 0.1667, 0.5173], ["Ga", 0.0, 0.5, 0.4765], ["Ga", 0.1667, 0.8333, 0.4765], ["Ga", 0.0, 0.0, 0.4765], ["Ga", 0.1667, 0.3333, 0.4765], ["Ga", 0.3333, 0.6667, 0.4765], ["Ga", 0.3333, 0.1667, 0.4765], ["Ga", 0.5, 0.5, 0.4765], ["Ga", 0.6667, 0.8333, 0.4765], ["Ga", 0.5, 0.0, 0.4765], ["Ga", 0.6667, 0.3333, 0.4765], ["Ga", 0.8333, 0.6667, 0.4765], ["Ga", 0.8333, 0.1667, 0.4765], ["N", 0.1667, 0.6667, 0.4632], ["N", 0.3333, 1.0, 0.4632], ["N", 0.1667, 0.1667, 0.4632], ["N", 0.3333, 0.5, 0.4632], ["N", 0.5, 0.8333, 0.4632], ["N", 0.5, 0.3333, 0.4632], ["N", 0.6667, 0.6667, 0.4632], ["N", 0.8333, 1.0, 0.4632], ["N", 0.6667, 0.1667, 0.4632], ["N", 0.8333, 0.5, 0.4632], ["N", 0.0, 0.8333, 0.4632], ["N", 1.0, 0.3333, 0.4632], ["Ga", 0.1667, 0.6667, 0.4224], ["Ga", 0.3333, 1.0, 0.4224], ["Ga", 0.1667, 0.1667, 0.4224], ["Ga", 0.3333, 0.5, 0.4224], ["Ga", 0.5, 0.8333, 0.4224], ["Ga", 0.5, 0.3333, 0.4224], ["Ga", 0.6667, 0.6667, 0.4224], ["Ga", 0.8333, 1.0, 0.4224], ["Ga", 0.6667, 0.1667, 0.4224], ["Ga", 0.8333, 0.5, 0.4224], ["Ga", 0.0, 0.8333, 0.4224], ["Ga", 1.0, 0.3333, 0.4224], ["N", 0.0, 0.5, 0.409], ["N", 0.1667, 0.8333, 0.409], ["N", 0.0, 0.0, 0.409], ["N", 0.1667, 0.3333, 0.409], ["N", 0.3333, 0.6667, 0.409], ["N", 0.3333, 0.1667, 0.409], ["N", 0.5, 0.5, 0.409], ["N", 0.6667, 0.8333, 0.409], ["N", 0.5, 0.0, 0.409], ["N", 0.6667, 0.3333, 0.409], ["N", 0.8333, 0.6667, 0.409], ["N", 0.8333, 0.1667, 0.409], ["Ga", 0.0, 0.5, 0.3682], ["Ga", 0.1667, 0.8333, 0.3682], ["Ga", 0.0, 0.0, 0.3682], ["Ga", 0.1667, 0.3333, 0.3682], ["Ga", 0.3333, 0.6667, 0.3682], ["Ga", 0.3333, 0.1667, 0.3682], ["Ga", 0.5, 0.5, 0.3682], ["Ga", 0.6667, 0.8333, 0.3682], ["Ga", 0.5, 0.0, 0.3682], ["Ga", 0.6667, 0.3333, 0.3682], ["Ga", 0.8333, 0.6667, 0.3682], ["Ga", 0.8333, 0.1667, 0.3682], ["N", 0.1667, 0.6667, 0.3549], ["N", 0.3333, 1.0, 0.3549], ["N", 0.1667, 0.1667, 0.3549], ["N", 0.3333, 0.5, 0.3549], ["N", 0.5, 0.8333, 0.3549], ["N", 0.5, 0.3333, 0.3549], ["N", 0.6667, 0.6667, 0.3549], ["N", 0.8333, 1.0, 0.3549], ["N", 0.6667, 0.1667, 0.3549], ["N", 0.8333, 0.5, 0.3549], ["N", 0.0, 0.8333, 0.3549], ["N", 1.0, 0.3333, 0.3549], ["H", 0.3333, 1.0, 0.3336], ["H", 0.1667, 0.1667, 0.3336], ["H", 0.3333, 0.5, 0.3336], ["H", 0.5, 0.8333, 0.3336], ["H", 0.6667, 0.6667, 0.3336], ["H", 0.6667, 0.1667, 0.3336], ["H", 0.8333, 0.5, 0.3336], ["H", 0.0, 0.8333, 0.3336], ["H", 1.0, 0.3333, 0.3336], ["Ga", 0.9994, 0.4984, 0.009], ["Ga", 0.1719, 0.8363, 0.9969], ["Ga", 0.0023, 0.9986, 0.0094], ["Ga", 0.1707, 0.3365, 0.0009], ["Ga", 0.3404, 0.6705, 0.9989], ["Ga", 0.3298, 0.1653, 0.9964], ["Ga", 0.5027, 0.4985, 0.9989], ["Ga", 0.6714, 0.8314, 0.9969], ["Ga", 0.5041, 0.0022, 0.9983], ["Ga", 0.6601, 0.326, 0.0012], ["Ga", 0.8387, 0.6663, 0.9987], ["Ga", 0.8384, 0.1676, 0.9998], ["N", 0.1697, 0.6673, 0.0128], ["N", 0.3366, 0.0014, 0.0121], ["N", 0.168, 0.1682, 0.0146], ["N", 0.3388, 0.504, 0.0134], ["N", 0.5057, 0.836, 0.0125], ["N", 0.4946, 0.3291, 0.0133], ["N", 0.6717, 0.6663, 0.0124], ["N", 0.8341, 0.9988, 0.0138], ["N", 0.6706, 0.1648, 0.0136], ["N", 0.8303, 0.496, 0.0144], ["N", 0.0043, 0.8315, 0.0134], ["N", 0.0028, 0.333, 0.0149], ["Ga", 0.1704, 0.6697, 0.0543], ["Ga", 0.3347, 0.0012, 0.0527], ["Ga", 0.17, 0.1692, 0.055], ["Ga", 0.3353, 0.5016, 0.0536], ["Ga", 0.5013, 0.8345, 0.053], ["Ga", 0.498, 0.3326, 0.0535], ["Ga", 0.6667, 0.6668, 0.053], ["Ga", 0.8303, 0.9992, 0.0546], ["Ga", 0.6662, 0.1657, 0.0538], ["Ga", 0.8302, 0.4992, 0.055], ["Ga", 0.0007, 0.8303, 0.0546], ["Ga", 0.0003, 0.3311, 0.0553], ["N", 0.0, 0.5, 0.0675], ["N", 0.1667, 0.8333, 0.0675], ["N", 0.0, 0.0, 0.0675], ["N", 0.1667, 0.3333, 0.0675], ["N", 0.3333, 0.6667, 0.0675], ["N", 0.3333, 0.1667, 0.0675], ["N", 0.5, 0.5, 0.0675], ["N", 0.6667, 0.8333, 0.0675], ["N", 0.5, 0.0, 0.0675], ["N", 0.6667, 0.3333, 0.0675], ["N", 0.8333, 0.6667, 0.0675], ["N", 0.8333, 0.1667, 0.0675], ["Ga", 0.0, 0.5, 0.1083], ["Ga", 0.1667, 0.8333, 0.1083], ["Ga", 0.0, 0.0, 0.1083], ["Ga", 0.1667, 0.3333, 0.1083], ["Ga", 0.3333, 0.6667, 0.1083], ["Ga", 0.3333, 0.1667, 0.1083], ["Ga", 0.5, 0.5, 0.1083], ["Ga", 0.6667, 0.8333, 0.1083], ["Ga", 0.5, 0.0, 0.1083], ["Ga", 0.6667, 0.3333, 0.1083], ["Ga", 0.8333, 0.6667, 0.1083], ["Ga", 0.8333, 0.1667, 0.1083], ["N", 0.1667, 0.6667, 0.1216], ["N", 0.3333, 1.0, 0.1216], ["N", 0.1667, 0.1667, 0.1216], ["N", 0.3333, 0.5, 0.1216], ["N", 0.5, 0.8333, 0.1216], ["N", 0.5, 0.3333, 0.1216], ["N", 0.6667, 0.6667, 0.1216], ["N", 0.8333, 1.0, 0.1216], ["N", 0.6667, 0.1667, 0.1216], ["N", 0.8333, 0.5, 0.1216], ["N", 0.0, 0.8333, 0.1216], ["N", 1.0, 0.3333, 0.1216], ["Ga", 0.1667, 0.6667, 0.1624], ["Ga", 0.3333, 1.0, 0.1624], ["Ga", 0.1667, 0.1667, 0.1624], ["Ga", 0.3333, 0.5, 0.1624], ["Ga", 0.5, 0.8333, 0.1624], ["Ga", 0.5, 0.3333, 0.1624], ["Ga", 0.6667, 0.6667, 0.1624], ["Ga", 0.8333, 1.0, 0.1624], ["Ga", 0.6667, 0.1667, 0.1624], ["Ga", 0.8333, 0.5, 0.1624], ["Ga", 0.0, 0.8333, 0.1624], ["Ga", 1.0, 0.3333, 0.1624], ["N", 0.0, 0.5, 0.1757], ["N", 0.1667, 0.8333, 0.1757], ["N", 0.0, 0.0, 0.1757], ["N", 0.1667, 0.3333, 0.1757], ["N", 0.3333, 0.6667, 0.1757], ["N", 0.3333, 0.1667, 0.1757], ["N", 0.5, 0.5, 0.1757], ["N", 0.6667, 0.8333, 0.1757], ["N", 0.5, 0.0, 0.1757], ["N", 0.6667, 0.3333, 0.1757], ["N", 0.8333, 0.6667, 0.1757], ["N", 0.8333, 0.1667, 0.1757], ["Ga", 0.0, 0.5, 0.2165], ["Ga", 0.1667, 0.8333, 0.2165], ["Ga", 0.0, 0.0, 0.2165], ["Ga", 0.1667, 0.3333, 0.2165], ["Ga", 0.3333, 0.6667, 0.2165], ["Ga", 0.3333, 0.1667, 0.2165], ["Ga", 0.5, 0.5, 0.2165], ["Ga", 0.6667, 0.8333, 0.2165], ["Ga", 0.5, 0.0, 0.2165], ["Ga", 0.6667, 0.3333, 0.2165], ["Ga", 0.8333, 0.6667, 0.2165], ["Ga", 0.8333, 0.1667, 0.2165], ["N", 0.1667, 0.6667, 0.2299], ["N", 0.3333, 1.0, 0.2299], ["N", 0.1667, 0.1667, 0.2299], ["N", 0.3333, 0.5, 0.2299], ["N", 0.5, 0.8333, 0.2299], ["N", 0.5, 0.3333, 0.2299], ["N", 0.6667, 0.6667, 0.2299], ["N", 0.8333, 1.0, 0.2299], ["N", 0.6667, 0.1667, 0.2299], ["N", 0.8333, 0.5, 0.2299], ["N", 0.0, 0.8333, 0.2299], ["N", 1.0, 0.3333, 0.2299], ["H", 0.3333, 1.0, 0.2511], ["H", 0.1667, 0.1667, 0.2511], ["H", 0.3333, 0.5, 0.2511], ["H", 0.5, 0.8333, 0.2511], ["H", 0.6667, 0.6667, 0.2511], ["H", 0.6667, 0.1667, 0.2511], ["H", 0.8333, 0.5, 0.2511], ["H", 0.0, 0.8333, 0.2511], ["H", 1.0, 0.3333, 0.2511], ["O", 0.3347, 0.2811, 0.7934], ["O", 0.5905, 0.8255, 0.8573], ["Tm", 0.5023, 0.3371, 0.6451], ["O", 0.4306, 0.5712, 0.8991], ["Tm", 0.3125, 0.4959, 0.6483], ["O", 0.4164, 0.0835, 0.744], ["O", 0.507, 0.4937, 0.9607], ["O", 0.8404, 0.7063, 0.8585], ["O", 0.9498, 0.9379, 0.759], ["O", 0.5053, 0.1406, 0.8007], ["Tm", 0.3995, 0.0037, 0.7041], ["Tm", 0.7801, 0.47, 0.6947], ["O", 0.3478, 0.783, 0.7244], ["O", 0.2728, 0.2624, 0.8484], ["Tm", 0.7329, 0.9353, 0.8239], ["Tm", 0.7502, 0.5739, 0.8187], ["O", 0.1309, 0.0959, 0.8987], ["Tm", 0.8502, 0.5299, 0.8805], ["O", 0.4926, 0.5083, 0.6228], ["Tm", 0.9318, 0.8821, 0.7133], ["O", 0.9551, 0.6661, 0.7966], ["O", 0.7586, 0.7639, 0.8013], ["Sr", 0.2111, 0.094, 0.6607], ["O", 0.2751, 0.5509, 0.7923], ["O", 0.154, 0.5033, 0.674], ["O", 0.0187, 0.9771, 0.625], ["Sr", 0.8717, 0.0234, 0.6528], ["O", 0.4795, 0.1704, 0.6734], ["O", 0.6646, 0.0457, 0.9096], ["Sr", 0.047, 0.1137, 0.9432], ["O", 0.1854, 0.9386, 0.8206], ["Sr", 0.391, 0.2947, 0.8895], ["Tm", 0.3489, 0.1391, 0.8276], ["O", 0.0741, 0.6637, 0.8854], ["Sr", 0.4148, 0.9254, 0.7777], ["O", 0.6417, 0.3105, 0.9637], ["O", 0.6201, 0.4088, 0.7289], ["Tm", 0.9903, 0.8754, 0.7986], ["Tm", 0.535, 0.8581, 0.9362], ["O", 0.8528, 0.8031, 0.6717], ["Tm", 0.6875, 0.4968, 0.9418], ["O", 0.1763, 0.8234, 0.6212], ["Tm", 0.9925, 0.7704, 0.6455], ["Tm", 0.4794, 0.4698, 0.7084], ["O", 0.8646, 0.6438, 0.9623], ["Tm", 0.9716, 0.406, 0.6467], ["O", 0.9211, 0.3228, 0.7921], ["O", 0.4962, 0.0049, 0.6211], ["O", 0.1302, 0.3577, 0.6238], ["Sr", 0.0599, 0.2078, 0.7817], ["O", 0.2132, 0.8672, 0.6795], ["O", 0.5226, 0.6557, 0.7386], ["O", 0.6671, 0.5262, 0.8993], ["Tm", 0.493, 0.2783, 0.7664], ["Sr", 0.0561, 0.5963, 0.9379], ["Sr", 0.0714, 0.5407, 0.8181], ["O", 0.6365, 0.501, 0.6742], ["O", 0.1719, 0.3374, 0.9638], ["Tm", 0.3486, 0.8413, 0.6441], ["O", 0.3567, 0.6794, 0.9605], ["O", 0.832, 0.1918, 0.6252], ["O", 0.3896, 0.831, 0.9012], ["Tm", 0.7285, 0.2104, 0.9388], ["O", 0.8222, 0.2984, 0.6785], ["O", 0.2748, 0.1375, 0.9606], ["Tm", 0.2991, 0.5702, 0.7497], ["O", 0.9633, 0.5802, 0.6643], ["Tm", 0.7058, 0.8174, 0.7617], ["O", 0.817, 0.4353, 0.8411], ["Tm", 0.6653, 0.6778, 0.6475], ["O", 0.1953, 0.4706, 0.8492], ["O", 0.548, 0.5229, 0.8393], ["O", 0.6358, 0.9301, 0.7844], ["Tm", 0.5492, 0.9935, 0.8729], ["Sr", 0.889, 0.502, 0.7591], ["Tm", 0.3292, 0.4981, 0.9403], ["O", 0.6694, 0.3242, 0.6245], ["O", 0.6834, 0.4072, 0.7888], ["Sr", 0.3177, 0.9936, 0.931], ["O", 0.8159, 0.6544, 0.6211], ["Sr", 0.0964, 0.3055, 0.7055], ["O", 0.6902, 0.8452, 0.9597], ["Tm", 0.2601, 0.6145, 0.884], ["O", 0.5218, 0.0139, 0.9597], ["O", 0.2911, 0.3863, 0.7347], ["Tm", 0.6429, 0.1474, 0.6512], ["Tm", 0.1219, 0.6528, 0.7011], ["O", 0.679, 0.8492, 0.6247], ["O", 0.8679, 0.1843, 0.9626], ["O", 0.7202, 0.1057, 0.8425], ["Tm", 0.346, 0.4449, 0.8224], ["O", 0.0385, 0.0736, 0.6932], ["O", 0.7491, 0.8971, 0.7189], ["Tm", 0.7298, 0.258, 0.8137], ["O", 0.1575, 0.4738, 0.9149], ["O", 0.3368, 0.1922, 0.6206], ["Sr", 0.0882, 0.886, 0.8691], ["O", 0.4244, 0.1052, 0.8688], ["Tm", 0.6205, 0.6577, 0.8735], ["Sr", 0.0504, 0.2139, 0.8638], ["O", 0.3345, 0.3447, 0.6741], ["O", 0.0923, 0.5045, 0.7333], ["O", 0.528, 0.9511, 0.6774], ["O", 0.9617, 0.0413, 0.8214], ["O", 0.4899, 0.6409, 0.6772], ["O", 0.1717, 0.8192, 0.9601], ["Tm", 0.541, 0.8023, 0.7049], ["O", 0.9388, 0.6593, 0.7175], ["O", 0.333, 0.6699, 0.6228], ["O", 0.8221, 0.4144, 0.9194]]}, "definitions": "The barrier for holes is the channel's valence edge less the insulator's, and that for electrons is the insulator's conduction edge less the channel's. By our own rule, the glass's valence edge passes over one filled level for every 20 anions, which in oxides usually puts it 0.2 to 0.7 eV under the highest, and with nitrogen can put it further. Its conduction edge passes over up to as many empty levels that are spread over fewer than ten atoms.", "notes_on_the_results": {"known_limit": "Against 12 measured cases on GaN and SiC, ten of this method's conduction edges were within about 0.8 eV, as often high as low. MgO's was about 3 eV too low, and that of an oxide of Al and Ti 1.5 eV too high. So a change in the barrier for electrons between insulators was no better than predicting none. Where our DFT code holds a lanthanide's 4f shell in the core, it uses pslibrary's PAW files with an added f projector. That projector was set by agreement with VASP, so a repeat in VASP isn't wholly independent. "}, "run_times": ["r²SCAN and HSE06 on the channel's crystal in our DFT code (4 atoms): 11 s on 16 vCPUs (Intel Xeon).", "melt, quench and vibrations of the glass with PET-MAD, 6 runs (101 atoms): 1,858 to 2,205 s each on 4 vCPUs (AMD EPYC).", "r²SCAN relaxation of the glass in our DFT code, 6 runs (101 atoms): 130 to 742 s each on 16 vCPUs (AMD EPYC, Intel Xeon).", "levels of the glass in our DFT code, once with HSE06 and twice with dielectric-dependent PBE0, 6 runs (101 atoms): 236 to 403 s each on 16 vCPUs (AMD EPYC, Intel Xeon).", "melt and quench of the insulator on the channel with PET-MAD, 10 runs (278 atoms): 1,214 to 5,338 s each on 16 vCPUs (AMD EPYC, Intel Xeon).", "r²SCAN relaxation of the stack in our DFT code, 10 runs (368 atoms): 481 to 932 s each on 16 vCPUs (AMD EPYC, Intel Xeon)."]}